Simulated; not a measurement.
{"formula": "YIn(BO3)2", "space_group": "R-3", "property": "band gap", "method": {"name": "HSE06, without phonons or spin–orbit coupling, but for the values that name the coupling", "program": "dft"}, "notes": ["Coordinates of k are in the reciprocal axes of the conventional cell."], "values": {"band_gap_eV": 5.83, "gap_type": "indirect", "valence_top_at": "zone-boundary point k = (0.5, 0, 0.5)", "conduction_bottom_at": "Γ", "least_direct_gap_eV": 6.28, "least_direct_gap_at": "Γ", "band_gap_with_spin_orbit_eV": 5.83}, "structure": {"cell": {"a": 4.903, "c": 16.107}, "sites": [["Y", "3a", 0, 0, 0], ["In", "3b", 0, 0, 0.5], ["B", "6c", 0, 0, 0.245], ["O", "18f", 0.0096, 0.2855, 0.2469]], "relaxed_in": "r²SCAN", "starting_structure": "a calculated one, made by putting other elements into a structure from the Materials Project or the Crystallography Open Database and relaxing it with the learned potential PET-OMat"}, "ground_state": {"method": "r²SCAN", "program": "dft", "energy_above_hull_meV_per_atom": 15, "band_gap_eV": 4.69, "magnetic_order": "none"}, "notes_on_the_results": {"notes": ["Spin–orbit coupling doesn't change the gap in r²SCAN on this structure, and so is taken not to change HSE06's."], "on_the_method": {"known_error": "In our tests on crystals other than halides to which it gave 4 to 6 eV, HSE06 missed 14 measured band gaps by 0.4 eV on average, nearly always too narrow, and 28 edges of absorption by as much, either way."}}, "run_times": {"this_property": ["HSE06 single point (10 atoms, 4×4×4 k-mesh): 8 s on 16 vCPUs (AMD EPYC).", "r²SCAN+SOC single point with band energies (10 atoms, 98 k-points, with a search for the band edges over many further k-points): 8 s on 16 vCPUs (AMD EPYC).", "Together these used 4.3 vCPU-minutes.", "Of these, the runs added for a study of the band edges with spin–orbit coupling (methods run: r²SCAN+SOC) used 2.1 vCPU-minutes.", "A calculation may also rest on runs that weren't added for it."]}}